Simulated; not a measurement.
{"formula": "KCuHgS2", "space_group": "P2/c", "property": "electric field gradients and quadrupole couplings", "method": {"name": "r²SCAN+rVV10", "program": "dft", "known_error": "These runs use's own PAW data, which differ from the ground state's."}, "notes": ["The gradients are for atoms at rest. Vzz is the tensor's principal value of largest size. A coupling is the size of eQVzz/h, for the isotope's tabulated quadrupole moment Q (Stone, IAEA, INDC(NDS)-0833, 2021).", "Spin–orbit coupling is left out, which can move the gradients at and beside Hg. In our tests it moved some heavy elements' by next to nothing, and Bi's in Bi₂Se₃ by over half.", "We haven't compared a gradient at Hg with measurement, so the known error doesn't cover it.", "The remaining notes are on the crystal's structure and ground state.", "r²SCAN+rVV10 puts Cu's and Ag's filled d levels too high, so such a compound's gap is typically 0.6 to 1.1 eV too narrow, and can close."], "caution": "Some of these results are doubtful; see the notes after them.", "values": {"sites": {"K": {"Vzz_1e21_V_per_m2": 0.71, "asymmetry": 0.87, "isotope": "39K", "quadrupole_coupling_size_MHz": 1.03, "highest_NQR_line_MHz": 0.578}, "Cu": {"Vzz_1e21_V_per_m2": -10.7, "asymmetry": 0.07, "isotope": "63Cu", "quadrupole_coupling_size_MHz": 56.8, "highest_NQR_line_MHz": 28.4}, "Hg": {"Vzz_1e21_V_per_m2": 14.3, "asymmetry": 0.93, "Vzz_axis": "along b", "isotope": "201Hg", "quadrupole_coupling_size_MHz": 134, "highest_NQR_line_MHz": 76.1}, "S": {"Vzz_1e21_V_per_m2": 4.9, "asymmetry": 0.8, "isotope": "33S", "quadrupole_coupling_size_MHz": 8.23, "highest_NQR_line_MHz": 4.53}}}, "structure": {"cell": {"a": 6.99, "b": 4.952, "c": 7.25, "beta": 104.4}, "sites": [["K", "2e", 0, 0.2788, 0.25], ["Cu", "2b", 0.5, 0.5, 0], ["Hg", "2f", 0.5, 0.9574, 0.25], ["S", "4g", 0.2651, 0.2162, 0.9543]], "relaxed_in": "r²SCAN+rVV10", "starting_structure": "a calculated one from the Alexandria database"}, "ground_state": {"method": "r²SCAN+rVV10", "program": "dft", "energy_above_hull_meV_per_atom": 49, "magnetic_order": "none"}, "notes_on_the_results": {"notes": ["Where the asymmetry is near 1, Vzz's sign and axis say little."]}, "run_times": {"this_property": ["r²SCAN+rVV10 single point with electric field gradients (10 atoms, 150 k-points): 40 s on 4 vCPUs (Intel Xeon)."]}}